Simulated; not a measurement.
{"property": "adsorption energy", "adsorbate": "TiBr4", "adsorbate_name": "titanium tetrabromide", "adsorbate_formula": "Br4Ti", "surface": "bare Rh(111)", "series": ["Adsorption of compounds of Ti on bare Rh(111), changing the ligands", "Adsorption of TiBr4 on the close-packed faces of bare metals, changing the metal"], "definition": "The energy of the slab with one adsorbate, less those of the relaxed clean slab and the free adsorbate, so that a negative one means binding. It has no zero-point, thermal or spin–orbit term.", "method": "Plane-wave PAW DFT, with a dipole correction and Gaussian smearing of 0.2 eV, extrapolated to none. r²SCAN+rVV10 relaxed the slabs at a cutoff of 570 eV with a shifted 2×2 mesh, and their energies are single points with a Γ-centred 3×3 mesh. rev-vdW-DF2 and vdW-DF2 each relaxed the lowest structure and its references again, with no search of its own (so a looser form may be lower in it) and with the slab scaled to its own lattice, at 510 eV (570 for vdW-DF2). The free adsorbate is in a box, at Γ with 0.01 eV of smearing. The DFT code's cutoffs are the middle of a smooth edge, and its single points have its search for lower electronic states. The slab's runs have no spin, though r²SCAN+rVV10 would lower the clean one's free energy at this smearing by 0.10 eV by making it magnetic, which is probably an artefact.", "slab": "The slab was cut from the bulk crystal, with 4 atomic layers. The lowest 2 are held at the bulk's places. Its cell has 64 Rh, and one adsorbate on one side, which is 1.01 per nm².", "search": "The learned potential PET-MAD with D3 and another learned potential proposed poses from 208 starts and 48 further moves. DFT took a few steps in 10 trials, and went on to relax 5. The search was for the whole molecule, and didn't look for its reactions, whose products may lie much lower. Starts were put in contact, so a barrier may lie between the gas and a structure here.", "known_errors": "Against 16 measured energies of NH₃ and small organic molecules on Cu, Ag, Au and Pt, r²SCAN+rVV10 failed our check. It missed them by 0.22 eV on average (31% of their mean), always binding too strongly, and changes between like cases by 0.22 eV (42%). The other methods' errors in the energies were 11% in rev-vdW-DF2, 34% in vdW-DF2 and 55% in RPBE (4 cases). None of those adsorbates had Br or Ti. Against the RPA on its own structures, on Cu, Ru, Mo and TiN, r²SCAN+rVV10 bound molecules more strongly by 0.42 eV on average (44%, in 38 cases), and atoms and radicals by 0.45 eV (12%, in 17). rev-vdW-DF2 did so by 21% and 13%. In 70 random cases, two searches that were at least as thorough as this one differed by over 0.05 eV in five (by up to 1.2 eV, or about 50%), and in a sixth only one of them found a minimum with the molecule whole. So a lower structure is missed in a few per cent or more. In 25 cases, 1.3 to 2 times the area moved the energy by 0.02 eV on average (1%), and 0.19 at most. On ten metallic faces two more held layers moved CO's and O's energies by 0.06 eV on average (2%), and by 0.13 at most.", "doubts": ["Some of these results are doubtful; see the notes after them."], "adsorption_energy_eV": {"r²SCAN+rVV10": -3.88, "rev-vdW-DF2": -3.29, "vdW-DF2": -1.88}, "agreement": "The 3 functionals agree on the sign. They span 2.00 eV, or 52% of r²SCAN+rVV10's value.", "in_r²SCAN+rVV10": {"geometry": {"about": "A bond here is a distance within 0.4 Å of the sum of two covalent radii, or 0.3 Å with H.", "binding": "Its Ti is bonded to 4 Rh of the surface; 2 of its Br are each bonded to 2 Rh of the surface; 1 of its Br is bonded to 1 Rh of the surface; 1 of its Br is bonded to 3 Rh of the surface.", "bonds_to_the_surface": {"adsorbate Ti (which had bonds to 4 Br) to surface Rh": {"ang": [2.18, 2.57, 3.02, 3.05], "bond_index_ICOBI": [1.28, 0.53, 0.15, 0.16]}, "adsorbate Br (which had bonds to 1 Ti) to surface Rh": {"ang": [2.54, 2.56, 2.58, 2.63, 2.64, 2.67, 2.75, 3.01], "bond_index_ICOBI": [0.26, 0.28, 0.27, 0.24, 0.22, 0.19, 0.17, 0.05]}}, "height_of_its_lowest_Ti_over_the_outermost_Rh_ang": 1.92, "its_most_changed_bonds_free_and_adsorbed_ang": {"Br–Ti": [[2.321, 2.856], [2.321, 2.691], [2.32, 2.594], [2.32, 2.533]]}, "largest_move_in_the_slab_but_for_H_ang": {"Rh": 0.12}, "shortest_distance_to_its_periodic_images_ang": 5.87}, "parts_of_the_energy_eV": {"straining_the_slab": 0.27, "straining_the_adsorbate": 3.91, "between_its_periodic_images_without_the_slab": -0.01, "joining_the_two_in_those_shapes": -8.05}, "rVV10's_term_within_the_whole_eV": -1.02, "bader_charges_e": {"net_on_the_adsorbate's_atoms": -0.21, "at_its_closest_bonds_before_and_after": {"adsorbate Ti (which had bonds to 4 Br)": [1.87, 1.59], "adsorbate Br (which had bonds to 1 Ti)": [-0.47, -0.43], "surface Rh": [-0.06, -0.21]}}, "dipole_of_the_free_adsorbate_debye": 0.0, "work_function_clean_and_covered_eV": [5.23, 4.75], "d_band_centre_of_the_clean_site_from_the_fermi_level_eV": {"Rh": -1.91}, "vibrations": {"about": "Harmonic and unscaled. The slab is fixed but for atoms bonded to the adsorbate (unless 6.5 or more times as heavy as their partner), so some modes are partly the slab's. The zero-point change is with all of it fixed. The adsorbed list has only modes with over 12% of their kinetic energy on the adsorbate. Modes against the surface are rough, and those under 100 cm⁻¹ aren't listed.", "free_per_cm": [396, 395, 395, 232], "adsorbed_per_cm": [301, 258, 211, 208, 193, 180, 156, 147, 143, 142, 127, 122, 110], "change_of_zero_point_energy_on_adsorption_eV": 0.0}, "other_relaxed_structures": [{"binding": "Its Ti is bonded to 1 Rh of the surface; 2 of its Br are each bonded to 1 Rh of the surface; 1 of its Br is bonded to 2 Rh of the surface; 1 of its Br is bonded to 3 Rh of the surface.", "closest_bonds": ["adsorbate Ti (which had bonds to 4 Br) to surface Rh, 2.11 Å", "adsorbate Br (which had bonds to 1 Ti) to surface Rh, 2.57 Å"], "energy_from_the_same_zero_eV": -3.86}, {"binding": "Its Ti is bonded to 3 Rh of the surface; 2 of its Br are each bonded to 1 Rh of the surface; 2 of its Br are each bonded to 2 Rh of the surface.", "closest_bonds": ["adsorbate Ti (which had bonds to 4 Br) to surface Rh, 2.19 Å", "adsorbate Ti (which had bonds to 4 Br) to surface Rh, 2.77 Å"], "energy_from_the_same_zero_eV": -3.83}, {"binding": "It is split into Br3Ti (bonded to the surface's Rh) and Br (bonded to the surface's Rh). Within the adsorbate 1 Br–Ti bond opened.", "energy_from_the_same_zero_eV": -3.77}], "structure": {"about": "In Å, from the slab's nearest atom, with z along the outward normal.", "cell_ang": [[10.714, 0.0, 0.0], [-5.357, 9.279, 0.0], [0.0, 0.0, 27.0]], "adsorbate": ["Ti -0.48 0.81 1.97", "Br 1.69 -1.01 2.28", "Br -2.05 -1.21 2.37", "Br 1.24 2.52 2.69", "Br -2.53 2.51 2.37"], "nearest_atoms_of_the_slab": ["Rh 0.00 0.00 0.00", "Rh -1.35 2.38 0.13", "Rh 1.35 2.37 0.14", "Rh 1.33 -2.33 0.08", "Rh 2.71 0.01 0.08", "Rh -1.37 -2.34 0.08", "Rh -2.74 -0.02 0.09", "Rh -4.05 2.35 0.07", "Rh -2.69 4.67 0.02", "Rh -4.06 -2.33 0.01", "Rh 4.03 -2.32 0.02", "Rh -0.01 4.68 0.02", "Rh 2.67 4.64 0.01", "Rh 4.02 2.33 0.03"]}}, "as_the_other_functionals_relaxed_it": {"rev-vdW-DF2": {"lattice_longer_by_percent": 0.6, "binding": "Its Ti is bonded to 4 Rh of the surface; 3 of its Br are each bonded to 2 Rh of the surface; 1 of its Br is bonded to 1 Rh of the surface.", "bond_from_its_Ti_to_Rh_ang": 2.21}, "vdW-DF2": {"lattice_longer_by_percent": 4.3, "binding": "Its Ti is bonded to 1 Rh of the surface; 4 of its Br are each bonded to 1 Rh of the surface.", "bond_from_its_Ti_to_Rh_ang": 2.19}}, "orbital_levels_from_the_vacuum_eV": {"about": "An empty level within 1.2 eV of the vacuum is left out.", "r²SCAN+rVV10": {"free_adsorbate": {"highest_filled": -7.85, "lowest_empty": -4.44}}}, "notes_on_the_results": {"doubts": ["It counts as whole, but has 1 Br–Ti bond stretched by over 18%, and so has gone part of the way to a reaction."]}, "runs_below": "They are those on the slab with its adsorbate, and any that ran out of memory. The references' had like inputs, and are left out with their warnings. The first steps were stopped after six on purpose, which the DFT code can call a failure.", "run_times": ["relaxations with a learned potential, and not DFT (69 atoms): 25 s on one shared H100.", "search for poses with the learned potential PET-MAD-S 1.6.0 and D3 (69 atoms): 1,185 s on 16 vCPUs (AMD EPYC).", "r²SCAN+rVV10 first steps from several poses in the DFT code, 3 runs (69 atoms): 389 to 1,298 s each on 8 vCPUs (AMD EPYC, Intel Xeon).", "r²SCAN+rVV10 relaxation, 2 runs (69 atoms): 194 to 538 s each on 8 vCPUs (AMD EPYC, Intel Xeon).", "r²SCAN+rVV10 forces at displaced structures, for vibrations, in the DFT code (69 atoms): 5,262 s on 8 vCPUs (AMD EPYC).", "r²SCAN+rVV10 single point, 4 runs (69 atoms): 269 to 678 s each on 8 vCPUs (AMD EPYC).", "rev-vdW-DF2 relaxation (69 atoms): 171 s on 8 vCPUs (Intel Xeon).", "rev-vdW-DF2 single point (69 atoms): 76 s on 8 vCPUs (AMD EPYC).", "vdW-DF2 relaxation (69 atoms): 393 s on 8 vCPUs (Intel Xeon).", "vdW-DF2 single point (69 atoms): 202 s on 8 vCPUs (Intel Xeon)."]}